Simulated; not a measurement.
{"film": "amorphous In–Ga oxide (In:Ga = 1:5)", "defect": "an oxygen vacancy", "method": "Plane-wave PAW DFT in VASP 6.6.1, with the potentials In_d, Ga_d_GW, Zn, O and H, at 450 eV, in a periodic amorphous cell of about 72 metal atoms, made self-consistent at the one k-point (¼, ¼, ¼). Each run begins with a rough one in PBEsol, which in a charged cell gives a BRMIX warning, as it starts from neutral atoms. Every run is a single point at a structure that r²SCAN relaxed in our DFT code, in a cell that a learned potential had quenched. A defect's structure is a minimum from a search about one site. It needn't be the lowest there, nor its charge the stable one. The cell has one defect for about 100 O, and a uniform background cancels any charge. Its O are matched to the perfect film's by the least movement, which also names any vacant site, and a distance from the defect is from the nearest of that site and its H. r²SCAN and LAK are meta-GGAs, and HSE06 is a screened hybrid. A quadrupole coupling, as NMR sees it, is C_Q = eQV_zz/h, where V_zz is the largest principal value in size of the electric field gradient at the nucleus, with the atoms at rest and no spin. η is that tensor's asymmetry, from 0 to 1, and near 1 the sign of C_Q means little. Q is 2.85783 for ²H, −25.58 for ¹⁷O, 772 for ¹¹⁵In, 107 for ⁷¹Ga and 122 for ⁶⁷Zn, in mb (Pyykkö, Mol. Phys. 116, 1328, 2018), the last good to 8%. The cores are frozen, so their polarisation is left out. The atoms described are any H, any hydroxyl's O, the nearest metal to any H on metal and, where electrons are trapped, the nearby metal or pair of metals whose spheres gain most s electrons in r²SCAN. Beside an H, those must also match the metals that hold the electrons in our DFT code. If that leaves no O or no metal, the most changed one is added, which is that within 4 Å whose 1s level the defect moves most, up or down. In, Ga and Zn count as bonded to O within 2.65, 2.35 and 2.5 Å, and to H within 2.45, 2.2 and 2.25, and H to O within 1.3.", "film's_making": "The film is modelled by 8 cubic, periodic and stoichiometric cells of 180 atoms, with no surface and no hydrogen of their own. A learned potential cooled each from a melt, at 10 K/ps from 1,900 to 700 K, at no pressure. r²SCAN relaxed the cells to zero pressure, though a cube keeps a shear stress of about 1 GPa, and aged them: it put a vacancy (neutral, and +2) or a proton at each O, or a hydride beside each metal atom, relaxed, undid that and relaxed again, and kept any form that was over 0.04 eV lower with no O–O or metal–metal bond. A wider search can still find lower ones. A sputtered or ALD film isn't made so, and its structure may differ.", "known_errors": "Against PySCF's r²SCAN with all electrons in 11 small molecules, the gradients at In, Ga and Zn were on average 10 to 12% too small with the usual potentials, and 2 to 4% with semicore ones, which free the next s and p shells. With either they were about 4% too small at O, and 3% too large at H. In four cells of amorphous InGaZnO₄, semicore potentials raised In's by 10%, Ga's by 9% and Zn's by 4%. No value here is corrected for that. In five defects' cells with the usual potentials, a cutoff of 600 eV or four k-points moved an element's in r²SCAN by under 1% on average. No larger cell was tried, and no second code has repeated a film.", "lab_check": "Against seven measured couplings of Zn, Ga and O in crystalline oxides and hydroxides, r²SCAN's median miss was 20%, which misses our bar of 15%, LAK's 20% and HSE06's 18%. r²SCAN's were 20 to 26% too small at three Ga, 43% at the one Zn, and up to 17% too large at three O. With semicore potentials, which we tried afterwards, its median miss was 18%. We found none at In or H, or in a film.", "series": "Quadrupole couplings: oxygen vacancies in amorphous In–Ga oxide (In:Ga = 1:5)", "cell": {"name": "cell 1, site 116", "atoms_with_no_defect": "In12 Ga60 O108", "side_Å": 12.97, "film's_density_g/cm³": 5.5}, "charge": "+2", "metals_about_the_vacant_site_in_the_perfect_film": "Ga4", "atoms_within_4_Å_of_the_defect_or_described_below,_by_their_numbers_in_this_cell,_xyz_in_Å": "the vacant site: 0.00 0.00 0.00; O 152: -0.64 0.80 -1.73; Ga 48: 1.48 0.26 1.56; O 163: -0.14 0.93 1.96; Ga 41: 0.62 -2.12 -0.30; Ga 28: -1.84 0.30 1.64; O 138: 1.92 -1.39 0.91; O 103: -0.64 -2.11 1.30; O 159: -1.05 -2.08 -1.36; O 139: 1.54 -1.36 -1.78; Ga 31: 0.74 0.08 -2.64; O 80: 2.41 1.51 0.53; O 153: -3.02 -0.63 0.55; O 83: -2.53 1.89 0.86; O 125: -0.06 3.33 0.51; Ga 59: 1.68 3.10 -0.02; In 9: -2.43 -2.56 0.13; Ga 42: -2.15 1.39 -2.44; O 95: 2.04 1.35 -2.77; Ga 53: -1.79 3.25 -0.13; O 164: 2.43 -0.13 3.10; In 1: -0.35 3.03 2.57", "nuclei": [{"nucleus": "¹⁷O of atom 95", "is": "the most changed O within 4 Å", "neighbours_(and_how_many_O_each_metal_has)": "Ga at 1.79 Å (4 O), Ga at 1.82 Å (4 O)", "from_the_defect_Å": 3.7, "in_the_perfect_film": "Ga at 1.84 Å (4 O), Ga at 1.85 Å (4 O), Ga at 1.97 Å (5 O)", "moved_from_there_Å": 1.29, "in_the_perfect_film_in_r²SCAN": {"C_Q_MHz": 4.73, "η": 0.36}, "C_Q_MHz": {"r²SCAN": 4.77, "LAK": 4.41, "HSE06": 4.96}, "η": {"r²SCAN": 0.82, "LAK": 0.83, "HSE06": 0.83}}, {"nucleus": "⁷¹Ga of atom 48", "is": "the most changed metal within 4 Å", "neighbours": "O at 1.80, 1.83, 1.85 and 1.86 Å; nearest metal Ga at 2.80 Å", "from_the_defect_Å": 2.16, "in_the_perfect_film": "O at 1.84, 1.87, 1.89, 1.94 and 2.10 Å; nearest metal Ga at 2.84 Å", "moved_from_there_Å": 0.06, "in_the_perfect_film_in_r²SCAN": {"C_Q_MHz": -17.1, "η": 0.43}, "C_Q_MHz": {"r²SCAN": -16.8, "LAK": -16.9, "HSE06": -17.8}, "η": {"r²SCAN": 0.54, "LAK": 0.54, "HSE06": 0.52}}], "other_atoms_within_4_Å": {"columns": "the atom (and its neighbours), its distance from the defect in Å, C_Q in MHz in the perfect film in r²SCAN, the same here in r²SCAN, LAK and HSE06, and η here in r²SCAN", "rows": ["O 152 (Ga2, was Ga3) 2.01 6.26 5.60 5.29 5.75 0.85", "O 163 (InGa2) 2.17 4.77 6.50 6.12 6.68 0.35", "Ga 41 (5 O, was 6 O) 2.23 -9.7 17.5 17.4 17.9 0.47", "Ga 28 (4 O, was 5 O) 2.48 19.6 31.4 31.4 32.1 0.46", "O 138 (Ga3) 2.54 4.36 5.81 5.52 5.96 0.06", "O 103 (InGa2) 2.56 -4.47 -4.33 -4.16 -4.43 0.34", "O 159 (InGa2) 2.70 4.77 4.68 4.38 4.79 0.86", "O 139 (Ga3) 2.72 5.50 5.82 5.49 6.01 0.18", "Ga 31 (4 O) 2.75 -15.1 18.2 18.2 19.0 0.25", "O 80 (InGa2) 2.89 5.28 5.79 5.37 6.04 0.44", "O 153 (In2Ga, was In2Ga2) 3.13 3.26 5.52 5.19 5.73 0.16", "O 83 (InGa2) 3.27 3.96 -3.94 -3.77 4.08 1.00", "O 125 (InGa2) 3.37 6.85 7.01 6.63 7.19 0.29", "Ga 59 (4 O, was 5 O) 3.53 10.6 -14.5 14.5 -15.2 0.98", "In 9 (5 O) 3.53 322 283 279 298 0.41", "Ga 42 (4 O) 3.54 23.6 -24.2 -24.1 -25.4 0.27", "Ga 53 (4 O) 3.72 -9.1 -15.7 -15.7 -16.4 0.41", "O 164 (Ga3) 3.94 4.03 4.50 4.25 4.66 0.54", "In 1 (5 O) 3.99 395 394 389 412 0.70"]}, "run_times": ["r²SCAN ground state, with core levels and field gradients, in VASP, 2 runs (179 to 180 atoms): 590 to 667 s each on 16 vCPUs (AMD EPYC, Intel Xeon).", "LAK ground state, with core levels and field gradients, in VASP (179 atoms): 862 s on 16 vCPUs (AMD EPYC).", "HSE06 ground state, with core levels and field gradients, in VASP (179 atoms): 3,265 s on 16 vCPUs (Intel Xeon)."]}